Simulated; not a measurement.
{"formula": "Cr2Ru2N", "space_group": "R-3m", "property": "magnetic ground state among collinear orders", "method": {"name": "r²SCAN", "program": "dft", "known_error": "On metals of V to Ni other than oxides and halides in our tests, it told rightly whether a magnet has a net moment or is an antiferromagnet in 82 of 96, made strong magnets' net moments 14% too large on average, and gave moments to 13 of 22 that have no magnetic order. Its competing phases and elements may have used any of our builds. Put on one zero, their energies agreed within 0.13 meV per atom in nine of ten, but about one magnetic run in fifty ended in another state."}, "notes": ["The moments are spins alone, and a site's is that within a sphere whose radius is about 0.4 of its atom's shortest bond.", "Plain r²SCAN's moments in the antiferromagnetic metals that we tested were about right where the measured ones are large, but 1 to 2 μB too high where those are about 2 μB or less. Plain r²SCAN also gives moments, small or large, to many metals that have no magnetic order.", "r²SCAN puts the magnetic metals Cr, Fe and Co too low in energy beside many of their compounds, so this crystal's energy above the hull may be too high."], "caution": "Some of these results are doubtful; see the notes after them.", "values": {"magnetic_order": "antiferromagnetic", "kind_of_order_is_decided_in_this_method": true, "net_moment_μB_per_formula_unit": 0.0, "site_moments_μB": {"Cr": [1.51, -1.51], "Ru": [0.2, -0.2]}, "list_of_orders": [{"order": "spins opposed in 2/3 of the Cr–Cr pairs at 2.68 Å, 2/3 at 2.89 Å, none at 3.94 Å and all at 6.33 Å", "energy_meV_per_magnetic_atom": -56}, {"order": "the ground state's order (spins opposed in 2/3 of the Cr–Cr pairs at 2.68 Å, 1/3 at 2.89 Å, 2/3 at 3.94 Å and all at 6.33 Å)", "energy_meV_per_magnetic_atom": -53}, {"order": "spins opposed in 2/3 of the Cr–Cr pairs at 2.68 Å, 1/3 at 2.89 Å, all at 3.94 Å and all at 6.33 Å", "energy_meV_per_magnetic_atom": -52}, {"order": "spins opposed in 2/3 of the Cr–Cr pairs at 2.68 Å, 2/3 at 2.89 Å, none at 3.94 Å and none at 6.33 Å (1.2 μB on Cr)", "energy_meV_per_magnetic_atom": -49}, {"order": "no moments", "energy_meV_per_magnetic_atom": 0}]}, "structure": {"cell": {"a": 2.713, "c": 26.473}, "sites": [["Cr", "6c", 0, 0, 0.3796], ["Ru", "6c", 0, 0, 0.124], ["N", "3a", 0, 0, 0]], "relaxed_in": "r²SCAN", "starting_structure": "a calculated one, made by putting other elements into a structure from the Materials Project or the Crystallography Open Database and relaxing it with the learned potential PET-OMat"}, "ground_state": {"method": "r²SCAN", "program": "dft", "energy_above_hull_meV_per_atom": 170}, "notes_on_the_results": {"notes": ["By their coarse meshes of k-points, the list's energies can be several meV off.", "Spins are opposed in 2/3 of the Cr–Cr pairs at 2.71 Å and in 1/3 at 2.91 Å. The pairs that N bridges at over 140° are Cr–N–Cr at 3.98 Å (180°), 2/3 opposed.", "This is the lowest state found from 18 collinear starts. The list's distances and energies, per Cr, are from rougher runs with fewer k-points, on the structure relaxed from parallel spins. With the two compared states relaxed and with the full k-points, this state lies 79 meV per Cr below the state without moments. The order that is lowest in the list ends 0.7 meV per Cr above this one. The list leaves out further states, from −43 up.", "In its magnetic order, a distortion strains the crystal by up to 0.2% and shifts atoms by up to 0.02 Å, which is averaged out in the structure that is given."]}}